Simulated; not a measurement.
{"formula": "Ba3Ta2S8", "space_group": "R-3m", "property": "electric field gradients and quadrupole couplings", "method": {"name": "r²SCAN+rVV10", "program": "dft", "known_error": "In our tests on 74 crystals, 83 quadrupole couplings of various elements lay typically 10% from the measured ones, and within 25% four times in five, though small ones can be far off."}, "notes": ["The gradients are for atoms at rest. Vzz is the tensor's principal value of largest size. A coupling is the size of eQVzz/h, for the isotope's tabulated quadrupole moment Q (Stone, IAEA, INDC(NDS)-0833, 2021). A site's number counts its element's sites in the structure's order.", "Spin–orbit coupling is left out, which can move the gradients at and beside Ta. In our tests it moved some heavy elements' by next to nothing, and Bi's in Bi₂Se₃ by over half.", "The remaining notes are on the crystal's structure and ground state.", "The gap in r²SCAN+rVV10 is typically 20 to 30% too narrow, by our tests."], "caution": "Some of these results are doubtful; see the notes after them.", "structure": {"cell": {"a": 6.885, "c": 26.408}, "sites": [["Ba", "3a", 0, 0, 0], ["Ba", "6c", 0, 0, 0.2064], ["Ta", "6c", 0, 0, 0.4065], ["S", "6c", 0, 0, 0.321], ["S", "18h", 0.1572, 0.8428, 0.1043]], "relaxed_in": "r²SCAN+rVV10", "starting_structure": "a calculated one from the Alexandria database"}, "values": {"sites": {"Ba1": {"Vzz_1e21_V_per_m2": -11.3, "asymmetry": 0.0, "isotope": "137Ba", "quadrupole_coupling_size_MHz": 64.6, "highest_NQR_line_MHz": 32.3}, "Ba2": {"Vzz_1e21_V_per_m2": -6.86, "asymmetry": 0.0, "isotope": "137Ba", "quadrupole_coupling_size_MHz": 39.1, "highest_NQR_line_MHz": 19.6}, "Ta": {"Vzz_1e21_V_per_m2": -7.24, "asymmetry": 0.0, "isotope": "181Ta", "quadrupole_coupling_size_MHz": 555, "highest_NQR_line_MHz": 119}, "S1": {"Vzz_1e21_V_per_m2": -1.14, "asymmetry": 0.0, "Vzz_axis": "along c (towards a neighbouring Ta)", "isotope": "33S", "quadrupole_coupling_size_MHz": 1.91, "highest_NQR_line_MHz": 0.953}, "S2": {"Vzz_1e21_V_per_m2": 1.93, "asymmetry": 0.92, "Vzz_axis": "at right angles to c", "isotope": "33S", "quadrupole_coupling_size_MHz": 3.23, "highest_NQR_line_MHz": 1.83}}}, "ground_state": {"method": "r²SCAN+rVV10", "program": "dft", "energy_above_hull_meV_per_atom": 29, "magnetic_order": "none"}, "notes_on_the_results": {"notes": ["By Löwdin's projections, S1's p orbital along the axis of Vzz holds 1.50 electrons, and the two across it 1.60 each on average; S2's p orbital along the axis of Vzz holds 1.56 electrons, and the two across it 1.54 each on average. These counts move charge from anions to cations, so they compare only between sites with like neighbours, and to about 0.03 electron. In our tests an imbalance of under 0.2 electron followed the gradient poorly.", "Where the asymmetry is near 1, Vzz's sign and axis say little.", "The remaining notes are on the crystal's structure and ground state.", "The crystal lies 29 meV per atom above another structure of this formula, a measured one (COD 1530515) in space group P2/m."]}, "run_times": {"this_property": ["r²SCAN+rVV10 single point with electric field gradients (13 atoms, 128 k-points): 24 s on 4 vCPUs (AMD EPYC).", "r²SCAN+rVV10 single point (13 atoms, 128 k-points): 31 s on 4 vCPUs (AMD EPYC).", "Together these used 3.7 vCPU-minutes."]}}